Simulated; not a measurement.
{"formula": "Rb2MnCl2F4", "space_group": "I4/mmm", "property": "relaxed structure and formation energy", "method": {"name": "r²SCAN+U (U = 1.7 eV on Mn)", "program": "dft", "known_error": "On oxides and halides with a U in our tests, it missed measured formation enthalpies by 0.03 eV per atom and volumes by 1% on average. Its competing phases and elements may have used any of our builds. Put on one zero, their energies agreed within 0.13 meV per atom in nine of ten, but about one magnetic run in fifty ended in another state."}, "notes": ["A learned potential took the relaxation's first steps, and DFT finished it. No distortion of lower symmetry was looked for, except any that an order of spins or orbitals brings, so the crystal may be unstable against one.", "The hull is built from a list of measured and predicted phases of these elements, in the same method. Most of those were relaxed by a learned potential and then loosely by DFT, which in a few left the potential's cell as it was.", "The energies of the metals with a U, and of O₂, F₂ and Cl₂, each have a shift that is fitted to measured formation enthalpies.", "In our tests on fluorides of Cr and Co, the method favoured the metal's higher valence by about 0.2 eV per metal atom, which bears on the energy above the hull.", "The formation energy is relative to bcc Rb, Mn's fitted energy, Cl₂'s fitted energy and F₂'s fitted energy.", "Our list of phases has no other structure of this formula, so none was compared.", "Its gap is called direct or indirect in the zone of the magnetic cell, which is twice as large as the crystal's primitive cell and folds its bands.", "In our tests on five chlorides and bromides, the gap in r²SCAN with a U was up to 1.5 eV too narrow. We have tested no fluoride, whose gap may be several eV too narrow.", "r²SCAN+U can choose the wrong magnetic order, or give one to a crystal that really has none."], "structure": {"cell": {"a": 6.646, "c": 8.154}, "sites": [["Rb", "4d", 0, 0.5, 0.25], ["Mn", "2a", 0, 0, 0], ["Cl", "4e", 0, 0, 0.2809], ["F", "8h", 0.193, 0.193, 0]], "relaxed_in": "r²SCAN+U (U = 1.7 eV on Mn)", "before_relaxation": {"source": "a calculated one, made by putting other elements into a structure from the Materials Project or the Crystallography Open Database and relaxing it with the learned potential PET-OMat", "space_group": "I4/mmm", "cell": {"a": 6.772, "c": 8.594}, "sites": [["Rb", "4d", 0, 0.5, 0.25], ["Mn", "2a", 0, 0, 0], ["Cl", "4e", 0, 0, 0.2701], ["F", "8h", 0.1927, 0.1927, 0]]}}, "values": {"formation_energy_eV_per_atom": -2.487, "energy_above_hull_meV_per_atom": 23, "band_gap_eV": 2.2, "gap_is_direct": false, "least_direct_gap_eV": 2.36, "density_g_per_cm3": 3.44, "volume_Å3_per_atom": 20.01, "magnetic_order": "antiferromagnetic", "kind_of_order_is_decided_in_this_method": true, "net_moment_μB_per_formula_unit": 0.0, "dimensions_of_bonding": 3, "is_polar": false, "nearest_neighbours_Å": {"Mn–F": 1.81, "Mn–Cl": 2.29, "Rb–F": 3.16}, "neighbours": {"Rb": "8 F at 3.16 Å and 4 Cl at 3.33 Å [distorted RbF₈Cl₄ cuboctahedron]", "Mn": "4 F at 1.81 Å and 2 Cl at 2.29 Å [MnF₄Cl₂ octahedron]", "Cl": "1 Mn at 2.29 Å and 4 Rb at 3.33 Å", "F": "1 Mn at 1.81 Å and 4 Rb at 3.16 Å"}, "shortest_distances_of_other_pairs_Å": {"Rb–Mn": 3.9}, "lowest_mixture_of_other_formulas": [{"formula": "Rb2MnF6", "space_group": "Fm-3m", "share_of_atoms": 0.667, "formation_energy_eV_per_atom": -2.939, "structure_is_from": "the Materials Project"}, {"formula": "Rb2MnCl6", "space_group": "Fm-3m", "share_of_atoms": 0.333, "formation_energy_eV_per_atom": -1.652, "structure_is_from": "the Materials Project"}], "energy_above_that_mixture_meV_per_atom": 23}, "notes_on_the_results": {"notes": ["Occupations of the d shells' natural orbitals, out of 1 for each spin, with U = 1.7 eV on Mn: Mn, majority 0.99 × 3, 0.55, 0.40 and minority 0.33, 0.29, 0.12 × 3."]}, "run_times": {"relaxation_and_ground_state": ["r²SCAN+U single point, 9 runs (spin-polarised): from 10 s (9 atoms, 45 k-points, light settings) to 23 s (9 atoms, 192 k-points) on 4 vCPUs (Intel Xeon), summing to 2.5 min.", "r²SCAN+U single point (18 atoms, 108 k-points, spin-polarised): 14 s on 16 vCPUs (Intel Xeon).", "r²SCAN+U relaxation (9 atoms, 75 k-points, spin-polarised, 6 steps): 26 s on 4 vCPUs (Intel Xeon).", "r²SCAN+U single point (9 atoms, 45 k-points, light settings): 10 s on 4 vCPUs (Intel Xeon).", "r²SCAN+U single point with band energies, 2 runs (18 atoms, 108 k-points, spin-polarised): 22 s (bands at 12 k-points) and 31 s (bands at 80 k-points) on 16 vCPUs (Intel Xeon).", "Together these used 30 vCPU-minutes."]}}